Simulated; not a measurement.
{"formula": "Co3Ir", "space_group": "Imm2", "property": "relaxed structure and formation energy", "method": {"name": "r²SCAN", "program": "dft", "known_error": "On magnetic metals in our tests, it missed measured formation enthalpies by 0.08 eV per atom and volumes by 2% on average. Its competing phases and elements may have used one too. Put on one zero, their energies agreed within 0.13 meV per atom in nine of ten, but about one magnetic run in fifty ended in another state."}, "notes": ["A learned potential took the relaxation's first steps, and DFT finished it. No distortion of lower symmetry was looked for, except any that an order of spins or orbitals brings, so the crystal may be unstable against one.", "The values with spin–orbit coupling rest on a further run, with no atom moved and the spins started along c. All the others leave it out.", "The hull is built from a list of measured and predicted phases of these elements, in the same method. Most of those were relaxed by a learned potential and then loosely by DFT, which in a few left the potential's cell as it was.", "In our tests the cohesive energies of 22 transition metals missed by 0.4 eV per atom on average, and a compound carries its elements' errors in proportion.", "The states at the Fermi level are averaged over about 0.1 eV.", "A label such as Co1 counts that element's sites, in the structure's order.", "The formation energy is relative to ferromagnetic fcc Co (lower in r²SCAN than its usual form) and fcc Ir.", "r²SCAN puts the magnetic metals Cr, Fe and Co too low in energy beside many of their compounds, so one that has been made can seem unstable, most of all where that element is among its competing phases. In our tests, the formation energies of CoSb, Co₂P, Zr₂Co, HfCo₂, FeGe, FeSi and Cr₃Si lay about 0.1 to 0.2 eV per atom above measured ones, but those of Pt's alloys with Cr or Fe (CrPt₃, FePt, FePt₃ and Fe₃Pt) lay about as far below.", "r²SCAN can give a metal moments that are too large, or that the real one lacks, and can choose the wrong order."], "structure": {"cell": {"a": 2.616, "b": 8.205, "c": 4.392}, "sites": [["Co", "2a", 0, 0, 0], ["Co", "4d", 0, 0.2555, 0.3465], ["Ir", "2b", 0, 0.5, 0.9954]], "relaxed_in": "r²SCAN", "before_relaxation": {"source": "a calculated one from the Alexandria database", "space_group": "Imm2", "cell": {"a": 2.61, "b": 8.267, "c": 4.45}, "sites": [["Co", "2a", 0, 0, 0], ["Co", "4d", 0, 0.2526, 0.3377], ["Ir", "2b", 0, 0.5, 0.9967]]}}, "values": {"formation_energy_eV_per_atom": 0.023, "energy_above_hull_meV_per_atom": 23, "cohesive_energy_eV_per_atom": 5.3, "band_gap_eV": 0.0, "states_at_fermi_level_per_eV_per_atom": 0.88, "unenhanced_sommerfeld_coefficient_mJ_per_K2_per_mol_of_atoms": 2.07, "density_g_per_cm3": 13.0, "volume_Å3_per_atom": 11.78, "magnetic_order": "ferromagnetic", "kind_of_order_is_decided_in_this_method": true, "net_moment_μB_per_formula_unit": 6.0, "formation_energy_with_spin_orbit_eV_per_atom": 0.018, "band_gap_with_spin_orbit_eV": 0.0, "states_at_fermi_level_with_spin_orbit_per_eV_per_atom": 0.9, "dimensions_of_bonding": 3, "is_polar": true, "nearest_neighbours_Å": {"Co–Co": 2.49, "Co–Ir": 2.53}, "neighbours": {"Co1": "8 Co (4 at 2.49, 2 at 2.59 and 2 at 2.62 Å) and 4 Ir (2 at 2.54 and 2 at 2.57 Å) [anticuboctahedron]", "Co2": "9 Co at 2.49 to 2.62 Å and 3 Ir (1 at 2.53 and 2 at 2.56 Å) [anticuboctahedron]", "Ir": "10 Co at 2.53 to 2.57 Å and 2 Ir at 2.62 Å [anticuboctahedron]"}, "lowest_mixture_of_other_formulas": [{"formula": "Co", "share_of_atoms": 0.75}, {"formula": "Ir", "share_of_atoms": 0.25}], "energy_above_that_mixture_meV_per_atom": 23}, "notes_on_the_results": {"notes": ["Another structure of this formula, one built by analogy with a form of Mn₃Ir, in space group P6_3/mmc, lies 7 meV per atom below the crystal. That structure has a formation energy of 0.016 eV per atom and 11.8 Å³ per atom, and is listed with 8 atoms in its primitive cell. On its own mesh of k-points, that structure's gap is zero in r²SCAN.", "The relaxed crystal is itself among the listed phases, one from Alexandria."]}, "run_times": {"relaxation_and_ground_state": ["The learned potential PET-OMat, first guess at the structure, which DFT may not use (4 atoms): 7 s on 4 vCPUs (AMD EPYC).", "r²SCAN single point, 8 runs: from 8 s (4 atoms, 192 k-points, spin-polarised) to 24 s (8 atoms, 480 k-points, spin-polarised, light settings) on 4 vCPUs (AMD EPYC), summing to 2.3 min.", "r²SCAN single point, 6 runs (8 atoms, spin-polarised): from 9 s (480 k-points, light settings) to 16 s (896 k-points) on 16 vCPUs (AMD EPYC), summing to 74 s.", "r²SCAN relaxation, 4 runs (spin-polarised): from 14 s (4 atoms, 960 k-points, 6 steps) to 48 s (4 atoms, 5,184 k-points, 7 steps) on 16 vCPUs (AMD EPYC), summing to 2.1 min.", "r²SCAN single point (4 atoms, 960 k-points, spin-polarised, light settings): 37 s on 4 vCPUs (AMD EPYC).", "r²SCAN relaxation (4 atoms, 960 k-points, spin-polarised, 2 steps): 32 s on 16 vCPUs (AMD EPYC).", "r²SCAN single point with band energies (4 atoms, 5,184 k-points, bands at 645 k-points, spin-polarised): 31 s on 16 vCPUs (AMD EPYC).", "r²SCAN single point with density of states (4 atoms, 3,072 k-points, spin-polarised): 18 s on 16 vCPUs (AMD EPYC).", "r²SCAN+SOC single point with density of states (4 atoms, 3,072 k-points): 2.4 min on 16 vCPUs (AMD EPYC).", "Together these used 2.1 vCPU-hours."]}}